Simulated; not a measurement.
{"formula": "CaFeSi", "space_group": "Cmme", "property": "band gap", "method": {"name": "HSE06, without phonons or spin–orbit coupling", "program": "dft", "known_error": "In our tests HSE06 closed several narrow gaps, of up to 0.3 eV, and an optical one of 0.75 eV. A zero can also be false where the real crystal has a lower symmetry."}, "notes": ["The remaining notes are on the crystal's structure and ground state.", "r²SCAN puts the magnetic metals Cr, Fe and Co too low in energy beside many of their compounds, so one that has been made can seem unstable, most of all where that element is among its competing phases.", "r²SCAN+rVV10 can give a metal moments that are too large, or that the real one lacks, and can choose the wrong order."], "structure": {"cell": {"a": 5.752, "b": 5.909, "c": 6.707}, "sites": [["Ca", "4g", 0, 0.25, 0.3283], ["Fe", "4a", 0.25, 0, 0], ["Si", "4g", 0, 0.25, 0.8121]], "relaxed_in": "r²SCAN+rVV10", "starting_structure": "a calculated one from the Alexandria database"}, "values": {"band_gap_eV": 0.0}, "ground_state": {"method": "r²SCAN+rVV10", "program": "dft", "energy_above_hull_meV_per_atom": 63, "band_gap_eV": 0.0, "magnetic_order": "antiferromagnetic"}, "notes_on_the_results": {"notes": ["The valence and conduction bands overlap, by at least 0.18 eV.", "The remaining notes are on the crystal's structure and ground state.", "The crystal's relaxation began in space group Cmcm with 6 atoms in the primitive cell, and didn't keep that symmetry."]}, "run_times": {"this_property": ["HSE06 single point with band energies (12 atoms, 64 k-points, bands at 7 k-points, spin-polarised): 37 s on 16 vCPUs (AMD EPYC).", "HSE06 single point (12 atoms, 64 k-points, spin-polarised): 31 s on 16 vCPUs (AMD EPYC).", "Together these used 18 vCPU-minutes."]}}